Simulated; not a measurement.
{"formula": "Fe2RhPt2", "space_group": "C2/m", "property": "magnetic ground state among collinear orders", "method": {"name": "r²SCAN", "program": "dft", "known_error": "On metals of V to Ni other than oxides and halides in our tests, it told rightly whether a magnet has a net moment or is an antiferromagnet in 82 of 96, made strong magnets' net moments 14% too large on average, and gave moments to 13 of 22 that have no magnetic order. Its competing phases and elements may have used any of our builds. Put on one zero, their energies agreed within 0.13 meV per atom in nine of ten, but about one magnetic run in fifty ended in another state."}, "notes": ["The moments are spins alone, and a site's is that within a sphere whose radius is about 0.4 of its atom's shortest bond.", "The values with spin–orbit coupling rest on a further run, with no atom moved and the spins started along c. All the others leave it out.", "Moments that are too large can reverse the polarisation's sign, as they do in iron.", "r²SCAN puts the magnetic metals Cr, Fe and Co too low in energy beside many of their compounds, so one that has been made can seem unstable, most of all where that element is among its competing phases.", "In our tests r²SCAN made most magnetic metals' net moments too large, a few by over half. A weak moment can be several times too large, and even a large one may not be real.", "The magnetic orders were compared without spin–orbit coupling, which is strong on Rh, and can change which is lowest."], "caution": "Some of these results are doubtful; see the notes after them.", "structure": {"cell": {"a": 8.324, "b": 3.894, "c": 5.772, "beta": 131.4}, "sites": [["Fe", "4i", 0.4121, 0, 0.2122], ["Rh", "2a", 0, 0, 0], ["Pt", "4i", 0.2045, 0, 0.6201]], "relaxed_in": "r²SCAN", "starting_structure": "a calculated one from the Alexandria database"}, "values": {"magnetic_order": "ferromagnetic", "kind_of_order_is_decided_in_this_method": true, "net_moment_μB_per_formula_unit": 8.06, "magnetisation_T": 1.34, "site_moments_μB": {"Fe": 3.33, "Rh": 0.83, "Pt": 0.42}, "spin_polarisation_at_fermi_level_percent": -48, "with_spin_orbit": {"sizes_of_spin_moments_μB": {"Fe": 3.33, "Rh": 0.81, "Pt": 0.41}, "net_spin_moment_μB_per_formula_unit": 8.0}, "without_it_on_the_same_k_points": {"sizes_of_spin_moments_μB": {"Fe": 3.34, "Rh": 0.84, "Pt": 0.42}, "net_spin_moment_μB_per_formula_unit": 8.09}, "list_of_orders": [{"order": "parallel spins", "energy_meV_per_magnetic_atom": 0}, {"order": "spins opposed in none of the Fe–Fe pairs at 2.60 Å, all at 2.89 Å, all at 3.59 Å and all at 5.55 Å", "energy_meV_per_magnetic_atom": 63}, {"order": "spins opposed in none of the Fe–Fe pairs at 2.60 Å, none at 2.89 Å, all at 3.59 Å and all at 5.55 Å", "energy_meV_per_magnetic_atom": 94}, {"order": "spins opposed in none of the Fe–Fe pairs at 2.60 Å, half at 2.89 Å, none at 3.59 Å and all at 5.55 Å", "energy_meV_per_magnetic_atom": 112}, {"order": "spins opposed in all of the Fe–Fe pairs at 2.60 Å, half at 2.89 Å, none at 3.59 Å and all at 5.55 Å", "energy_meV_per_magnetic_atom": 113}]}, "ground_state": {"method": "r²SCAN", "program": "dft", "energy_above_hull_meV_per_atom": 46}, "notes_on_the_results": {"notes": ["By their coarse meshes of k-points, the list's energies can be several meV off.", "The polarisation is averaged over about 0.1 eV, and is negative since it favours the minority spin.", "This is the lowest state found from 15 collinear starts. The list's distances and energies, per Fe, are from rougher runs with fewer k-points, on the structure relaxed from parallel spins. With the two compared states relaxed and with the full k-points, the best other state lies 56 meV per Fe higher. The list leaves out further states, from +119 up."]}}